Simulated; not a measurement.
{"material": "amorphous SiO₂/largely crystalline HfO₂ with an oxide layer of 50% Ac and 50% P", "family": "dipole layers between amorphous silica and largely crystalline hafnia", "design": {"dopant": "P", "codopant": "Ac", "share": 50}, "added_cations_1e14_per_cm2": {"Ac": 3.63, "P": 3.63}, "method": "Learned potentials made this structure. NEP89 quenched the two films, and PET-MAD relaxed them, and then, with every mass set to 25 u, melted the middle of the stack at 5000 K, held it at 3200 K for 4.5 ps, cooled it to 1400 K in 9 ps and then to 100 K, and relaxed it. r²SCAN at 500 eV (PAW, Γ point, dipole correction) then relaxed it for up to 12 steps, towards 0.12 eV/Å. Atoms tagged 0 stayed where the potentials put them, and those tagged 2 moved as one body. The undoped stacks' and crystalline oxides' values were calculated beforehand in the DFT code, with the same PAW files. A threshold shift is the vacuum step of a blank, which is the same stack with a layer of HfO₂, less this stack's. In trials with P alone, no chain of bonds joined the silica to the hafnia in 3 of 16 cells. The shift of such a cell is that of two separate faces with the oxide between them, and not of a bonded gate stack.", "check_against_measurements": "This method missed its check: for six elements, differences between mean shifts were 0.32 V off, where 0.25 was allowed and predicting no change gives 0.44. That supports a large change's direction, and not its size. The other quantities are unchecked. No measured shift was compared for Ac. No measured shift was compared for P.", "limits": "There is no silicon channel, gate metal or fixed charge, and the layer was put at the interface by hand. The potentials have no explicit long-range electrostatics. PET-MAD's energies favour large dipoles more than r²SCAN's do, so it probably exaggerates differences between layers. The slab's free faces can set its gap. The melt's height is fixed by an assumed volume for each oxide, which the added thickness mostly repeats.", "note": "This is one small glass. Its step scatters from glass to glass by 0.6 to 1.2 V, depending on the layer, so only the mean of many is a prediction. A state's shares are as the DFT code divides it among the atoms, and another division would give other shares.", "zero_of_the_shifts": "The blank only adds HfO₂ to HfO₂, which should shift nothing, yet its vacuum step lies 0.26 ± 0.05 V from that of the stack with no layer, for an unknown cause. So the zero of these shifts is unsure by about that much, and those from the blank were mostly more negative than the measured ones.", "threshold_shift_of_all_cells_V": {"mean": -0.328, "standard_error": 0.091, "cells": 127, "mean_from_the_stack_with_no_layer": -0.067}, "r2SCAN": {"vacuum_step_hafnia_less_silica_eV": -0.205, "slab_gap_eV": 4.066, "highest_filled_state_shares": {"O": 0.95, "Si": 0.0, "Hf": 0.03, "P": 0.0, "Ac": 0.02}, "lowest_empty_state_shares": {"O": 0.69, "Si": 0.29, "Hf": 0.01, "P": 0.0, "Ac": 0.01}, "threshold_shift_V": -1.617, "largest_force_left_eV_per_angstrom": 0.083, "dopants": {"Ac": {"effective_coordination_number": 6.06, "oxygen_bond_angstrom": 2.539, "share_of_its_oxygens_on_Si": 0.14, "share_of_its_oxygens_on_Hf": 0.82}, "P": {"effective_coordination_number": 3.86, "oxygen_bond_angstrom": 1.535, "share_of_its_oxygens_on_Si": 0.21, "share_of_its_oxygens_on_Hf": 0.29}}, "Si_O_Si_bridges": 45, "oxygens_on_one_Si": 6, "O_O_bonds": 0}, "structure_from_the_learned_potentials": {"cell_angstrom": [10.5, 10.5, 30.0], "elements": "O O Si O O O O O O Si Si Si Si O O Si O Si O O O Si Si O O Si O O Si O O O O Si O Si Si O O Si O O O O O O O O Si O O O Si O O O O Si Si Si Si O Si Si O O O O O Si O O Hf O O Hf O Hf Hf O O O Hf Hf O O Hf O Hf O Hf O O O Hf O Hf O O O O O Hf O O O O O O O O O O O O O O O O Hf O O Hf Hf O O O Hf O O Hf Hf O O O Hf O O Hf Hf O Hf Hf Hf O P O O O Ac O O O O P Ac O P O O O O O P Ac O O Ac", "tags": "110010010100100011101110111010101001111001101001011001010110000100111010212121212121211122222212111112212222111211112111111211222211222212212122111111111111111111111111", "positions_angstrom": [[3.13, 2.666, 12.493], [4.474, 8.548, 9.813], [0.344, 5.976, 6.129], [9.718, 9.804, 5.318], [4.063, 2.248, 10.13], [4.152, 6.838, 7.816], [7.251, 0.693, 5.202], [8.74, 4.022, 11.183], [0.529, 8.757, 7.436], [7.199, 10.299, 11.261], [0.458, 9.596, 8.808], [3.5, 6.407, 6.389], [5.372, 5.615, 11.693], [6.832, 5.11, 6.679], [0.654, 3.058, 7.861], [5.507, 4.121, 6.547], [7.013, 10.355, 9.664], [9.555, 8.422, 11.137], [7.973, 5.562, 9.123], [6.113, 8.684, 7.821], [1.445, 2.621, 10.24], [5.184, 3.364, 9.634], [8.297, 5.544, 10.722], [4.323, 5.068, 5.932], [0.437, 8.886, 11.932], [1.836, 9.509, 11.339], [6.962, 5.762, 11.604], [5.189, 3.599, 8.055], [0.37, 2.106, 9.129], [5.562, 2.706, 5.675], [4.843, 4.781, 10.403], [8.28, 10.356, 7.405], [8.602, 9.819, 15.537], [6.818, 10.139, 8.088], [4.544, 0.043, 5.285], [2.721, 2.036, 11.048], [3.582, 3.851, 13.508], [5.721, 9.786, 11.79], [9.679, 9.057, 9.646], [5.759, 1.071, 5.839], [3.595, 9.379, 7.436], [4.929, 7.157, 11.977], [6.693, 2.897, 10.008], [9.48, 6.137, 7.059], [2.22, 7.087, 13.697], [8.721, 3.647, 7.409], [3.735, 7.748, 5.427], [1.75, 9.227, 9.751], [0.486, 8.895, 5.802], [9.361, 2.049, 9.732], [9.313, 6.794, 11.093], [1.92, 6.02, 6.607], [4.563, 8.34, 8.24], [10.422, 7.98, 15.585], [1.916, 9.595, 5.357], [4.745, 4.832, 12.974], [0.292, 7.362, 5.233], [4.64, 8.64, 11.387], [9.745, 9.172, 16.544], [8.717, 0.44, 5.934], [3.476, 9.358, 5.808], [0.119, 4.393, 5.65], [10.071, 3.192, 6.644], [8.139, 2.57, 10.671], [9.642, 1.796, 5.932], [0.574, 0.648, 8.432], [2.106, 0.603, 11.541], [3.186, 8.946, 12.041], [0.358, 10.287, 16.819], [8.234, 5.179, 7.546], [8.259, 9.17, 11.768], [5.866, 0.78, 7.435], [6.644, 5.887, 23.272], [6.061, 2.191, 17.444], [4.895, 7.0, 22.98], [1.652, 4.51, 17.355], [6.642, 4.514, 24.744], [4.977, 4.595, 20.48], [1.396, 3.223, 24.372], [8.126, 0.325, 19.113], [3.145, 4.514, 24.742], [6.616, 0.417, 21.202], [8.395, 8.473, 24.367], [5.151, 4.284, 16.699], [1.397, 9.728, 22.785], [0.098, 5.808, 14.466], [8.431, 4.651, 20.626], [0.782, 2.919, 16.701], [3.143, 5.887, 23.269], [3.144, 9.764, 24.744], [10.145, 0.64, 23.268], [10.144, 4.516, 24.744], [3.145, 2.073, 24.798], [6.645, 7.323, 24.796], [1.367, 9.341, 20.658], [1.396, 4.478, 22.788], [10.229, 6.958, 19.057], [8.456, 5.951, 19.081], [6.822, 1.032, 15.318], [10.006, 3.342, 20.464], [4.019, 8.242, 17.352], [8.393, 4.478, 22.789], [8.395, 3.223, 24.371], [3.172, 0.473, 21.164], [10.145, 2.075, 24.796], [3.144, 7.322, 24.794], [4.895, 1.752, 22.981], [10.145, 7.326, 24.795], [10.122, 0.306, 21.104], [1.163, 5.474, 19.033], [3.069, 0.927, 17.365], [8.393, 9.728, 22.784], [3.18, 5.257, 21.039], [9.112, 8.355, 17.795], [1.639, 0.134, 19.184], [3.167, 8.398, 20.679], [8.394, 7.002, 22.98], [6.616, 8.471, 20.21], [5.497, 5.106, 18.576], [6.48, 1.476, 19.436], [2.601, 9.601, 15.474], [4.877, 0.125, 19.172], [3.242, 1.481, 19.348], [6.644, 0.637, 23.271], [10.218, 5.798, 21.117], [6.608, 5.553, 21.174], [10.144, 9.766, 24.737], [1.396, 8.473, 24.368], [4.894, 9.725, 22.786], [1.396, 1.754, 22.981], [8.361, 9.618, 20.694], [1.247, 4.379, 20.719], [4.896, 4.476, 22.786], [6.645, 2.073, 24.797], [6.645, 9.764, 24.742], [4.895, 8.471, 24.37], [7.398, 3.147, 19.872], [8.394, 1.754, 22.98], [3.144, 0.637, 23.272], [2.46, 9.404, 17.495], [1.394, 7.003, 22.979], [4.843, 9.399, 20.752], [10.144, 5.888, 23.272], [4.896, 3.222, 24.37], [6.51, 9.534, 16.878], [1.689, 5.879, 14.36], [3.429, 3.799, 17.51], [8.336, 6.501, 15.57], [3.931, 3.259, 14.941], [10.155, 1.643, 18.731], [7.756, 1.299, 11.674], [4.772, 2.656, 20.068], [2.27, 5.731, 15.772], [9.967, 8.343, 20.53], [9.804, 6.538, 15.693], [6.614, 7.281, 17.961], [6.371, 9.269, 14.403], [7.159, 2.234, 16.326], [10.38, 5.904, 16.963], [8.536, 2.07, 16.86], [6.822, 3.524, 15.606], [5.345, 6.07, 16.018], [1.863, 2.934, 19.454], [7.048, 9.96, 15.546], [2.089, 1.412, 15.357], [1.291, 8.207, 18.68], [2.073, 4.595, 13.565], [4.272, 7.951, 14.974]]}, "structure_after_r2SCAN": {"cell_angstrom": [10.5, 10.5, 30.0], "elements": "O O Si O O O O O O Si Si Si Si O O Si O Si O O O Si Si O O Si O O Si O O O O Si O Si Si O O Si O O O O O O O O Si O O O Si O O O O Si Si Si Si O Si Si O O O O O Si O O Hf O O Hf O Hf Hf O O O Hf Hf O O Hf O Hf O Hf O O O Hf O Hf O O O O O Hf O O O O O O O O O O O O O O O O Hf O O Hf Hf O O O Hf O O Hf Hf O O O Hf O O Hf Hf O Hf Hf Hf O P O O O Ac O O O O P Ac O P O O O O O P Ac O O Ac", "tags": "110010010100100011101110111010101001111001101001011001010110000100111010212121212121211122222212111112212222111211112111111211222211222212212122111111111111111111111111", "positions_angstrom": [[3.123, 2.757, 12.433], [4.46, 8.591, 9.801], [0.344, 5.976, 6.129], [9.718, 9.804, 5.318], [4.073, 2.233, 10.095], [4.152, 6.838, 7.816], [7.251, 0.693, 5.202], [8.771, 4.013, 11.15], [0.529, 8.757, 7.436], [7.175, 10.308, 11.262], [0.458, 9.596, 8.808], [3.5, 6.407, 6.389], [5.363, 5.607, 11.708], [6.832, 5.11, 6.679], [0.654, 3.058, 7.861], [5.507, 4.121, 6.547], [7.015, 10.361, 9.654], [9.542, 8.432, 11.134], [7.975, 5.56, 9.118], [6.113, 8.684, 7.821], [1.446, 2.613, 10.235], [5.19, 3.358, 9.64], [8.294, 5.535, 10.732], [4.323, 5.068, 5.932], [0.423, 8.915, 11.913], [1.845, 9.501, 11.331], [6.963, 5.688, 11.626], [5.189, 3.599, 8.055], [0.373, 2.103, 9.135], [5.562, 2.706, 5.675], [4.849, 4.764, 10.41], [8.28, 10.356, 7.405], [8.398, 9.655, 15.789], [6.818, 10.139, 8.088], [4.544, 0.043, 5.285], [2.741, 2.044, 11.039], [3.584, 3.84, 13.552], [5.693, 9.817, 11.771], [9.675, 9.051, 9.63], [5.759, 1.071, 5.839], [3.595, 9.379, 7.436], [4.974, 7.159, 11.891], [6.709, 2.9, 9.978], [9.48, 6.137, 7.059], [2.173, 7.005, 14.0], [8.721, 3.647, 7.409], [3.735, 7.748, 5.427], [1.745, 9.214, 9.738], [0.486, 8.895, 5.802], [9.359, 2.03, 9.717], [9.291, 6.802, 11.082], [1.92, 6.02, 6.607], [4.563, 8.34, 8.24], [10.246, 7.836, 15.855], [1.916, 9.595, 5.357], [4.688, 4.885, 12.992], [0.292, 7.362, 5.233], [4.631, 8.643, 11.389], [9.522, 8.998, 16.817], [8.717, 0.44, 5.934], [3.476, 9.358, 5.808], [0.119, 4.393, 5.65], [10.071, 3.192, 6.644], [8.143, 2.566, 10.661], [9.642, 1.796, 5.932], [0.574, 0.648, 8.432], [2.171, 0.589, 11.499], [3.158, 8.873, 12.033], [0.116, 10.093, 17.196], [8.234, 5.179, 7.546], [8.241, 9.179, 11.747], [5.866, 0.78, 7.435], [6.459, 5.716, 23.625], [5.914, 2.003, 17.752], [4.71, 6.829, 23.334], [1.514, 4.398, 17.716], [6.458, 4.343, 25.097], [4.771, 4.463, 20.822], [1.211, 3.052, 24.725], [7.917, 0.116, 19.418], [2.961, 4.343, 25.096], [6.446, 0.301, 21.551], [8.21, 8.302, 24.721], [5.02, 4.154, 16.912], [1.212, 9.558, 23.138], [0.065, 5.674, 14.715], [8.286, 4.473, 20.957], [0.576, 2.875, 17.068], [2.959, 5.716, 23.622], [2.959, 9.593, 25.097], [9.96, 0.469, 23.621], [9.96, 4.346, 25.098], [2.96, 1.902, 25.151], [6.46, 7.152, 25.15], [1.102, 9.192, 20.971], [1.211, 4.307, 23.141], [10.008, 6.833, 19.321], [8.281, 5.747, 19.397], [6.601, 0.875, 15.595], [9.926, 3.202, 20.839], [3.719, 8.13, 17.706], [8.208, 4.307, 23.142], [8.21, 3.052, 24.724], [3.028, 0.373, 21.538], [9.96, 1.904, 25.149], [2.959, 7.152, 25.147], [4.71, 1.581, 23.334], [9.96, 7.155, 25.149], [9.915, 0.122, 21.456], [1.008, 5.433, 19.373], [2.918, 0.795, 17.8], [8.208, 9.557, 23.137], [3.009, 5.165, 21.419], [8.86, 8.139, 18.03], [1.427, 0.065, 19.581], [2.939, 8.302, 21.037], [8.209, 6.832, 23.333], [6.38, 8.329, 20.596], [5.176, 4.9, 18.873], [6.321, 1.328, 19.761], [2.469, 9.652, 15.803], [4.697, 0.018, 19.529], [3.067, 1.357, 19.743], [6.459, 0.466, 23.624], [10.027, 5.652, 21.475], [6.437, 5.336, 21.498], [9.959, 9.595, 25.09], [1.211, 8.302, 24.721], [4.709, 9.554, 23.14], [1.211, 1.584, 23.334], [8.14, 9.471, 21.046], [1.089, 4.315, 21.042], [4.711, 4.305, 23.139], [6.461, 1.902, 25.15], [6.46, 9.593, 25.096], [4.71, 8.3, 24.723], [7.402, 2.93, 20.088], [8.21, 1.583, 23.333], [2.959, 0.467, 23.625], [2.2, 9.354, 17.799], [1.209, 6.832, 23.332], [4.615, 9.287, 21.106], [9.959, 5.718, 23.625], [4.711, 3.051, 24.723], [6.184, 9.204, 16.886], [1.654, 5.777, 14.648], [3.226, 3.497, 17.364], [8.258, 6.225, 15.729], [4.05, 3.188, 14.918], [9.937, 1.546, 19.043], [7.743, 1.307, 11.664], [4.651, 2.533, 20.423], [2.176, 5.596, 16.069], [9.699, 8.174, 20.826], [9.703, 6.355, 15.924], [6.358, 7.126, 18.345], [6.266, 9.232, 14.416], [6.997, 2.044, 16.625], [10.286, 5.768, 17.227], [8.379, 1.821, 17.108], [6.707, 3.361, 15.931], [5.201, 5.968, 16.346], [1.834, 2.986, 19.661], [6.855, 9.792, 15.667], [2.199, 1.566, 15.77], [1.045, 8.137, 19.054], [2.063, 4.522, 13.802], [4.144, 7.965, 15.34]]}, "run_times": ["melt and quench of 2 cells with the learned potential PET-MAD, 64 runs (168 atoms): 2,144 to 7,727 s each on 4 vCPUs (AMD EPYC, Intel Xeon).", "r²SCAN relaxation, 127 runs (168 atoms): 392 to 2,006 s each on 16 vCPUs (AMD EPYC, Intel Xeon).", "HSE06 single point, 4 runs (168 atoms): 931 to 1,715 s each on 16 vCPUs (AMD EPYC, Intel Xeon)."]}